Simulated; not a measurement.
{"formula": "Ba3AsP2", "space_group": "P-62m", "property": "relaxed structure and formation energy", "method": {"name": "r²SCAN+rVV10", "program": "dft", "known_error": "On compounds with a large volume per atom in our tests, it missed measured formation enthalpies by 0.06 eV per atom and volumes by 1.7% on average. Its competing phases and elements may have used one too. Put on one zero, their energies agreed within 0.13 meV per atom in nine of ten, but about one magnetic run in fifty ended in another state."}, "notes": ["A learned potential took the relaxation's first steps, and DFT finished it. No distortion of lower symmetry was looked for, except any that an order of spins or orbitals brings, so the crystal may be unstable against one.", "The hull is built from a list of measured and predicted phases of these elements, in the same method. Most of those were relaxed by a learned potential and then loosely by DFT, which in a few left the potential's cell as it was.", "A label such as Ba1 counts that element's sites, in the structure's order.", "The formation energy is relative to bcc Ba, grey As and black P (measured enthalpies usually start from red P or else from white P, which lies higher).", "Our list of phases has no other structure of this formula, so none was compared."], "caution": "Some of these results are doubtful; see the notes after them.", "values": {"formation_energy_eV_per_atom": -1.252, "energy_above_hull_meV_per_atom": 24, "cohesive_energy_eV_per_atom": 4.06, "band_gap_eV": 0.81, "gap_is_direct": true, "least_direct_gap_eV": 0.81, "density_g_per_cm3": 4.46, "volume_Å3_per_atom": 34.04, "magnetic_order": "none", "dimensions_of_bonding": 3, "is_polar": false, "nearest_neighbours_Å": {"P–P": 2.31, "As–As": 2.45, "Ba–P": 3.18, "Ba–As": 3.31}, "neighbours": {"Ba1": "4 P at 3.18 Å and 2 As at 3.31 Å", "Ba2": "2 As at 3.36 Å and 4 P at 3.42 Å", "As": "1 As at 2.45 Å and 6 Ba (3 at 3.31 and 3 at 3.36 Å)", "P": "1 P at 2.31 Å and 6 Ba (3 at 3.18 and 3 at 3.42 Å)"}, "lowest_mixture_of_other_formulas": [{"formula": "Ba3P4", "space_group": "Fdd2", "share_of_atoms": 0.438, "formation_energy_eV_per_atom": -1.186, "structure_is_from": "the Materials Project"}, {"formula": "Ba5As4", "space_group": "Cmce", "share_of_atoms": 0.375, "formation_energy_eV_per_atom": -1.375, "structure_is_by_analogy": true}, {"formula": "Ba5P4", "space_group": "Cmce", "share_of_atoms": 0.188, "formation_energy_eV_per_atom": -1.291, "structure_is_from": "the Materials Project"}], "energy_above_that_mixture_meV_per_atom": 24}, "structure": {"cell": {"a": 8.575, "c": 6.416}, "sites": [["Ba", "3f", 0.3094, 0, 0], ["Ba", "3g", 0.6349, 0, 0.5], ["As", "2e", 0, 0, 0.3091], ["P", "4h", "1/3", "2/3", 0.1799]], "relaxed_in": "r²SCAN+rVV10", "before_relaxation": {"source": "a calculated one from the Open Quantum Materials Database", "space_group": "P-62m", "cell": {"a": 8.656, "c": 6.461}, "sites": [["Ba", "3f", 0.3108, 0, 0], ["Ba", "3g", 0.6349, 0, 0.5], ["As", "2e", 0, 0, 0.3077], ["P", "4h", "1/3", "2/3", 0.1795]]}}, "notes_on_the_results": {"notes": ["Through its 2 As and 4 P, each Ba shares edges with 12 Ba, and corners with 6 Ba (Ba–P/As–Ba 164 to 165°).", "The relaxed crystal is itself among the listed phases, one from OQMD.", "No moments survive from a start with parallel spins.", "The band gap is direct, at A.", "At its size, the gap in r²SCAN+rVV10 is typically 20 to 40% too narrow, by our tests, and can be under half the real one."]}, "run_times": {"relaxation_and_ground_state": ["The learned potential PET-MAD, first guess at the structure, which DFT may not use (12 atoms): 17 s on 4 vCPUs (AMD EPYC).", "r²SCAN+rVV10 single point, 2 runs (12 atoms): 24 s (150 k-points) and 29 s (36 k-points, spin-polarised) on 4 vCPUs (AMD EPYC).", "r²SCAN+rVV10 relaxation (12 atoms, 80 k-points, 5 steps): 13 s on 16 vCPUs (AMD EPYC).", "r²SCAN+rVV10 single point with band energies (12 atoms, 80 k-points, bands at 64 k-points): 15 s on 16 vCPUs (AMD EPYC).", "r²SCAN+rVV10 single point with band energies, 2 runs (12 atoms, 80 k-points, bands at 11 k-points): 18 to 30 s each on 4 vCPUs (AMD EPYC).", "Together these used 15 vCPU-minutes."]}}